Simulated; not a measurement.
{"formula": "MgCdZn2Te4", "space_group": "I-42m", "property": "point defect", "of": {"defect": "Al on Zn's site"}, "method": {"name": "r²SCAN+rVV10 supercell at one k-point, searched from several starting structures in PBEsol, corrected for its size, and set against HSE06's band edges", "program": "VASP 6.6.1, with our DFT code for the band edges and the permittivity, and pydefect 0.10.1 for the correction"}, "notes": ["Charges from +1 to −1 were calculated, in a supercell of 48 atoms whose images lie 11.7 Å apart. There, at one mean-value k-point, away from Γ, VASP relaxed eleven defect structures with PBEsol, and then, with r²SCAN+rVV10, the best at each charge that the defect held. A relaxation stops, often at its first step in the second functional, once it is predicted to gain under 4 meV more in the first or 8 meV in the second, and that gain is counted. One that runs out of steps may have up to 50 meV left. The size correction (after Kumagai and Oba) uses a static permittivity of 9.5 to 9.6 by axis.", "Only the nearest neighbours are listed, so longer bonds may be left out.", "The remaining notes are on the crystal's structure and ground state.", "The gap in r²SCAN+rVV10 is typically 20 to 30% too narrow, by our tests.", "With spin–orbit coupling a gap in r²SCAN+rVV10 is usually too narrow, so it needn't be nearer the real one than the gap without."], "values": {"host_band_gap_eV": 2.24, "stable_charges": [1, 0], "transition_levels": [{"charges": "+1/0", "above_valence_band_eV": 2.22, "below_conduction_band_eV": 0.02, "kind": "shallow donor"}], "formation_energy_with_fermi_level_at_valence_band_top_eV": {"+1": -1.04, "0": 1.18, "-1": 3.44}, "formation_energy_with_fermi_level_in_mid_gap_eV": 0.08, "growth_for_these_energies": {"favours_the_defect": "most", "chemical_potentials_from_elements_at_0_K_eV": {"Al": 0.0, "Zn": -0.12}, "in_equilibrium_with": ["the phases into which the crystal would decompose, in its place", "elemental Al", "solid CdTe from the Materials Project", "solid ZnTe from the Materials Project", "solid CdAl₂Te₄ from the Materials Project"]}}, "structure": {"cell": {"a": 6.249, "c": 12.684}, "sites": [["Mg", "2a", 0, 0, 0], ["Cd", "2b", 0, 0, 0.5], ["Zn", "4d", 0, 0.5, 0.25], ["Te", "8i", 0.2469, 0.2469, 0.134]], "relaxed_in": "r²SCAN+rVV10", "starting_structure": "a calculated one from the Alexandria database"}, "ground_state": {"method": "r²SCAN+rVV10", "program": "our DFT code", "energy_above_hull_meV_per_atom": 17, "magnetic_order": "none"}, "notes_on_the_results": {"notes": ["Aligned by the mean electrostatic potential, HSE06's valence-band top lies 0.25 eV below r²SCAN+rVV10's, and its conduction-band bottom 0.18 eV above r²SCAN+rVV10's, whose gap is 1.81 eV with the supercell's settings. These values leave out spin–orbit coupling, which narrows the ground state's gap by 0.27 eV. Unless it is said below, a deep level stays put while those edges move, so its depth changes by that edge's shift.", "The level (+1/0) is shallow: no deeper state of its electron was found by a search that began in PBEsol, and a hydrogen-like model with a calculated band mass of 0.15 free-electron masses binds it by roughly 0.022 eV. No negative state was found to be stable in the gap (though −1 misses by only 0.02 eV).", "At a charge of +1, it has 4 Te at 2.66 Å, where Zn had 4 Te at 2.65 Å.", "At a charge of −1 it or the atoms near it can rearrange, but the best such structure that was found misses being stable by 0.02 eV where it comes nearest: it has 3 Te at 2.76 to 2.84 Å, 1 Mg at 2.95 Å, 1 Cd at 3.06 Å and 1 Zn at 3.24 Å, where Zn had 4 Te at 2.65 Å (of which 1 Te is now 4.35 Å away), and lies 1.9 Å off the site.", "These energies put the crystal 17 meV per atom above its competing phases of other formulas, which is within the functional's error, so it is taken as level with them, which narrows the chemical potentials' range or fixes them.", "With the Fermi level less than 1.04 eV above the valence-band top its energy is below zero, so it would form until it had pushed the Fermi level back."], "on_the_method": {"known_error": "Twenty donors' levels were 0.15 eV from measured ones on average, but the seven deeper than 0.1 eV were 0.4 off and the worst 1.4; formation energies were 0.5 eV off for Schottky and Frenkel pairs, nearly all in halides, and a like calculation of neutral oxygen vacancies was 0.8 eV off."}}, "run_times": {"this_property": ["Our DFT code, r²SCAN single point, 2 runs (8 atoms): 4 s (36 k-points) and 11 s (147 k-points) on 4 vCPUs.", "Our DFT code, r²SCAN single point with band energies, 2 runs (8 atoms, 36 k-points): 6 s (bands at 17 k-points) and 15 s (bands at 39 k-points) on 4 vCPUs (AMD EPYC).", "Our DFT code, HSE06 single point with band energies (8 atoms, 75 k-points, bands at 3 k-points): 95 s on 16 vCPUs (AMD EPYC).", "Our DFT code, r²SCAN single point with band energies (8 atoms, 75 k-points, bands at 4 k-points): 10 s on 4 vCPUs (AMD EPYC).", "Our DFT code, r²SCAN DFPT Γ-point phonons, permittivity and Born charges with their ground state (8 atoms, 75 k-points, 6×6×6 k-mesh for the density and further k-points of its own for the field's response): 44 s on 16 vCPUs (AMD EPYC).", "pydefect, finite-size charge corrections, 14 runs: 2 to 4 s each on 4 vCPUs (AMD EPYC), summing to 36 s.", "Its runs, timed or not, include those on the perfect crystal, and any on an element, but not those behind its hull of competing phases."]}}